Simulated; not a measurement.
{"formula": "Mo3Al2C", "space_group": "P4_132", "property": "barrier to an atom's migration", "of": {"atom": "Al", "mechanism": "vacancy", "path": "the easiest"}, "method": {"name": "r²SCAN in a supercell, on paths from nudged elastic bands in the learned potential PET-MAD", "program": "The DFT code, with UPET 0.3.1 and ASE 3.30 for the paths", "known_error": "For vacancies in eight pure metals in our tests, plain r²SCAN missed measured barriers by 0.12 eV on average."}, "notes": ["The barrier is the least energy, above the lowest form of one isolated vacancy, at which the hops that were found join into an endless path. The energy to make the vacancy, its binding to other defects, and zero-point motion are left out.", "The supercell has 48 atoms and repeats every 9.7 Å, with the crystal's lattice held. The vacancy is neutral, since the crystal is a metal.", "The potential's own figures and the size corrections come from structures that the learned potential PET-MAD relaxed and DFT didn't. The potential was trained on r²SCAN.", "Only hops between Al's own sites were tried, though in an alloy a path through another element's may be lower.", "Each energy has its own size correction, for the strain between the defect and its periodic copies, which the potential finds in a cell of 288 atoms.", "The search follows a limited number of forms and hops, and can miss a lower path.", "Fixed settings of the search for hops, unless a run says otherwise: BFGS relaxes the defect's forms to 0.015 eV/Å or for 150 steps, whichever comes first. Each hop is first relaxed halfway along, in up to 5 of the roomiest ways past the atoms in between. Only hops that may bear on a barrier, and a few more, get a band, by one of those ways. Another way gets one only if its middle lies below that band's top, so a lower way can be missed. A band starts with 5 to 9 images between its ends, and has springs of 1 eV/Å² and the improved tangent. FIRE moves it to 0.3 eV/Å or for 25 steps, and then, with its top image climbing and looser limits for the others, to 0.04 eV/Å or for 80 steps. A band that passes a resting place is split there. A top image that hasn't settled is then moved on its own, by BFGS. A hop is given up if its ends relax to other places, if over 0.12 eV/Å is left on its top image, or if an atom jumps over 2.2 Å between images. In a larger cell BFGS relaxes each form and saddle to 0.01 eV/Å or for 110 steps, with a saddle kept from moving along its unstable mode, or along its band if none is found. It counts as lost there if its fastest atom's distance to one of its 4 nearest neighbours changes by over 0.3 Å. Any band still running 120 minutes into the search is stopped, and so is any relaxation at 180 minutes.", "Fixed settings of the denser bands in PET-MAD: up to 12 hops that still have no saddle, and may decide the easiest path or the barrier that was asked for, get such bands from two starts, and keep the lower. Those have 7 to 35 images between their ends, whatever number the run has set, and springs of 5 eV/Å². FIRE moves them whole for up to 250 steps, and only then do their top images climb, by BFGS. They are given up 220 minutes into the search, and in this potential the search's other two limits on time are 180 minutes longer than usual.", "Fixed settings of DFT's correction of a hop: it takes up to 10 quasi-Newton steps, which start from the potential's force constants and move no atom over 0.2 Å. They end once the next is predicted to change the energy by under 0.02 eV, or 0.06 after the last that is allowed, and that change is added. A saddle whose first forces reach 0.15 eV/Å (rms) is also tested by a step off it, if any step is left."], "structure": {"cell": {"a": 6.853}, "sites": [["Mo", "12d", 0.125, 0.2015, 0.4515], ["Al", "8c", 0.0668, 0.0668, 0.0668], ["C", "4a", 0.375, 0.375, 0.375]], "relaxed_in": "r²SCAN", "starting_structure": "a calculated one from the Materials Project"}, "values": {"barrier_eV": 0.09, "path_crosses_the_crystal": "in all three directions", "hops_calculated_in_DFT": [{"between": "two Al sites", "length_Å": 2.55, "direction": "along ⟨221⟩", "saddle_above_the_lowest_form_eV": 0.09}], "neighbours_of_the_moving_atom": {"at_the_limiting_saddle": "5 Mo at 2.66 to 2.72 Å and 1 C at 2.86 Å", "nearest_other_atom_there": "Al at 2.99 Å", "nearest_Mo_there_had_they_not_moved": "2.53 to 2.59 Å", "nearest_Mo_when_it_is_on_its_lattice_site": "9 at 2.82 to 2.91 Å"}, "size_correction_in_the_barrier_eV": -0.01, "by_the_learned_potential_alone": {"barrier_eV": 0.14, "energies_along_the_limiting_hop_without_size_correction_eV": [0.0, 0.05, 0.12, 0.15, 0.14, 0.06, 0.01], "limiting_hop_bows_by_Å": 0.0}}, "ground_state": {"method": "r²SCAN", "program": "dft", "energy_above_hull_meV_per_atom": 61, "magnetic_order": "none"}, "notes_on_the_results": {"notes": ["On the potential's vacancy and saddle, r²SCAN found forces of 0.17 eV/Å (rms). Relaxing them in r²SCAN moved atoms by up to 0.12 Å. That took 3 steps for the vacancy and 3 steps for the saddle.", "In the supercell the potential has 0.15 eV for the saddle that limits its own easiest path, and on the same structures, with no atom moved, a second potential, PET-OMat, has 0.00 eV."]}, "run_times": {"this_property": ["The learned potential PET-MAD, relaxations and nudged elastic bands for a vacancy's hops, then single points of the smaller cell in PET-OMat (47 atoms, at least 1 path, minima and saddles relaxed again with 287 atoms): 67 s on 16 vCPUs (Intel Xeon).", "The learned potential PET-MAD, finite-difference Hessian to precondition DFT's steps, 2 runs (47 atoms): 52 to 53 s each on 4 vCPUs (AMD EPYC).", "r²SCAN single point, 9 runs (47 atoms, 5×5×5 k-mesh): 55 to 96 s each on 16 vCPUs (AMD EPYC), summing to 11 min.", "Together these used 3.3 vCPU-hours."]}}